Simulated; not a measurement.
{"formula": "ScHfRuZn", "space_group": "P4mm", "property": "optical response and colour of a metal", "method": {"name": "r²SCAN", "program": "dft", "known_error": "In our tests on 21 metals, its reflectance near 633 nm missed the measured one by 4 percentage points in the median, but by 19 to 28 in copper, TiN and AuAl₂, and in an earlier test by 38 in VN."}, "notes": ["The spectrum is that of independent particles, without local fields or spin–orbit coupling. The free electrons' damping isn't calculated, but taken as 0.1 eV. The transitions between bands are smeared by 0.1 eV, and their lifetimes, which would smooth peaks and dips, are left out.", "A reflectance is a flat surface's at normal incidence, and the colour is that of its mirror reflection in daylight. They and ε are means over polarisations. The film is free-standing and has that mean ε, and the sunlight is AM1.5G. The sphere is far smaller than the wavelength, and a value for a range is a mean over photon energy.", "The lowest plasmon is taken as the first energy at which ε₁ rises through zero with an ε₂ under 2, or under 5 if that zero is sharp. The strongest peak of energy loss can lie far higher. Over 8 eV ε₁ often grazes zero, so the plasmon can be many eV wide, and another zero could have counted. Its energy hasn't been tested against measurement."], "values": {"unscreened_plasma_energy_of_free_electrons_eV": 4.12, "least_unscreened_plasma_energy_over_polarisations_eV": 3.81, "polarisation_of_plasmon_and_onset": "along c", "lowest_plasmon_eV": 13.61, "interband_onset_eV": null, "reflectance_percent": {"450 nm": 46, "550 nm": 53, "633 nm": 53, "650 nm": 53}, "permittivity_at_633_nm": {"ε1": 6.3, "ε2": 24}, "interband_ε2": {"0.5 eV": 12, "0.75 eV": 11, "1 eV": 14, "1.25 eV": 17, "1.5 eV": 23, "2 eV": 23, "3 eV": 12, "5 eV": 11}, "colour_CIELAB": {"L*": 78, "a*": -1, "b*": 6, "C*": 6}, "sunlight_absorbed_by_an_opaque_piece_percent": 48, "daylight_through_a_10_nm_film_percent": 21, "width_of_hyperbolic_range_eV": 0.0, "absorption_of_a_small_sphere_in_water_um2_per_um3": {"400 to 700 nm": 14, "700 to 1350 nm": 4.7}, "mean_interband_ε2_from_800_to_2500_nm": 15}, "structure": {"cell": {"a": 3.255, "c": 6.608}, "sites": [["Sc", "1a", 0, 0, 0], ["Hf", "1a", 0, 0, 0.4776], ["Ru", "1b", 0.5, 0.5, 0.2521], ["Zn", "1b", 0.5, 0.5, 0.7396]], "relaxed_in": "r²SCAN", "starting_structure": "a calculated one from the Alexandria database"}, "ground_state": {"method": "r²SCAN", "program": "dft", "energy_above_hull_meV_per_atom": 74, "magnetic_order": "none"}, "notes_on_the_results": {"notes": ["The free electrons' plasma energy is 4.12 eV (3.8 across c and 4.7 along c). The plasmon is given for light polarised along c, where the crystal conducts best. That polarisation's ε₁ first rises through zero at 1.01 eV, but with an ε₂ of 7.5 that is too damped to count as a plasmon. The lowest zero that is sharp, or has little loss, is the plasmon at 13.61 eV.", "Up to 8 eV, the mean ε₂ of the transitions between bands has local peaks of 27 at 1.7 eV and 17 at 4.4 eV. For light polarised along c, the ε₂ of the transitions between bands is already over 1 at 0.3 eV, the lowest energy that is looked at, so no onset is given. A clear window, in which it stays under 1 just above the plasmon, is looked for only where the plasmon lies under 5 eV.", "The absorption of a small sphere of it in water has no strong, clear peak between 0.5 and 5 eV, but rises to 49 μm² per μm³ by 5 eV. The sphere's plasmon needs ε₁ near −3.5 and a small ε₂.", "From 0.74 eV to 1.00 eV, ε₁ is negative for one polarisation and positive for another, and that is the widest of several such stretches. But to count as hyperbolic it has to be larger in size than ε₂ in both, and no such range is 0.05 eV wide. Within that stretch it comes nearest at 0.93 eV, where ε is 11 + 18i across c and −4.7 + 7.7i along c."]}, "run_times": {"this_property": ["r²SCAN single point with independent-particle optics (4 atoms, 968 k-points, 484-point k-mesh for the optics, 70 bands, k·p interpolation between the k-points): 34 s on 4 vCPUs (AMD EPYC)."]}}